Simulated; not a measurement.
{"formula": "Ca2Pt3Au4", "space_group": "Fmmm", "property": "plasma frequency and Fermi velocity", "method": {"name": "r²SCAN", "program": "The DFT code and BoltzTraP2 26.3.1", "known_error": "In our tests on 28 metals, its plasma frequencies missed the measured ones by 13% in the median and were mostly too high, most of all in the magnets Fe and FeSn, at 1.7 and 2.6 times the measured."}, "notes": ["BoltzTraP2 interpolated the bands from 1491 irreducible k-points. The sums over the Fermi surface are at 300 K, without spin–orbit coupling. The plasma frequency is Drude's, unscreened. All electrons are taken to have one mean free path λ, which isn't calculated. Correlations that make electrons heavier are left out."], "values": {"plasma_frequency_eV": 4.19, "rms_fermi_velocity_1e5_m_per_s": 6.64, "resistivity_times_mean_free_path_1e-16_ohm_m2": 19.1, "lowest_plasma_frequency_eV": 3.94, "highest_plasma_frequency_eV": 4.48, "resistivity_times_mean_free_path_along_best_axis_1e-16_ohm_m2": 15.6, "resistivity_times_mean_free_path_along_worst_axis_1e-16_ohm_m2": 24.3}, "structure": {"cell": {"a": 5.346, "b": 9.275, "c": 13.762}, "sites": [["Ca", "8i", 0, 0, 0.3731], ["Pt", "4a", 0, 0, 0], ["Pt", "8e", 0.25, 0.25, 0], ["Au", "16m", 0, 0.1593, 0.1731]], "relaxed_in": "r²SCAN", "starting_structure": "a calculated one from the Alexandria database"}, "ground_state": {"method": "r²SCAN", "program": "dft", "energy_above_hull_meV_per_atom": 2, "magnetic_order": "none"}, "notes_on_the_results": {"notes": ["The plasma frequency is 4.48 eV along b, 4.13 along a and 3.94 along c, with a root mean square of 4.19. On their own k-mesh, these sums have 0.29 states per eV and atom at the Fermi level.", "The resistivity times λ is 15.6 × 10⁻¹⁶ Ω m² along b, 19.3 along a and 24.3 along c, with a harmonic mean of 19.1."]}, "run_times": {"this_property": ["r²SCAN single point with band energies (9 atoms, 240 k-points, bands at 90 k-points): 26 s on 4 vCPUs (AMD EPYC).", "r²SCAN single point with band energies, 7 runs (9 atoms, 240 k-points): from 14 s (bands at 218 k-points) to 20 s (bands at 745 k-points) on 16 vCPUs (AMD EPYC), summing to 2.1 min.", "BoltzTraP2, band interpolation and Boltzmann transport, 4 runs (9 atoms, 5 bands): from 5 s (218 irreducible k-points) to 15 s (1,491 irreducible k-points) on 4 vCPUs (AMD EPYC), summing to 35 s.", "Together these used 38 vCPU-minutes."]}}